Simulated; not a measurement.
{"formula": "Tl2AgPuCl6", "space_group": "P2_1/c", "property": "relaxed structure and formation energy", "method": {"name": "r²SCAN+U (U = 1 eV on Pu)", "program": "dft", "known_error": "On 18 oxides and halides of Np and Pu in our tests, each left out of the fit of its elements' energies, it missed measured formation enthalpies by 0.04 eV per atom on average, but, partly against estimated enthalpies, it put some halides 0.05 to 0.27 too low."}, "notes": ["A learned potential took the relaxation's first steps, and DFT finished it. No distortion of lower symmetry was looked for, except any that an order of spins or orbitals brings, so the crystal may be unstable against one.", "The values with spin–orbit coupling rest on a further run, with no atom moved and the spins started along c. All the others leave it out.", "The hull is built from a list of measured and predicted phases of these elements, in the same method. Most of those were relaxed by a learned potential and then loosely by DFT, which in a few left the potential's cell as it was.", "The energies of the metals with a U, and of O₂, F₂ and Cl₂, each have a shift that is fitted to measured formation enthalpies.", "The density takes Pu's mass number as 244.", "A label such as Cl1 counts that element's sites, in the structure's order.", "The formation energy is relative to hcp Tl, fcc Ag, Pu's fitted energy and Cl₂'s fitted energy.", "Our list of phases has no other structure of this formula, so none was compared.", "The moments on plutonium are the spins alone, without the orbital moment, which opposes the spin and is usually as large or larger. The real moments on plutonium, and their order, may be quite different, or they may vanish. With five 5f electrons plutonium's real moment is about 1 μB at most, and with six it is zero, so a larger spin here doesn't mean a larger real moment.", "Plutonium has no stable isotope, so this crystal is radioactive.", "The formation energy isn't corrected for spin–orbit coupling.", "In our tests on NpO₂ and PuO₂, the gap in r²SCAN+U was 0.9 to 1.4 eV too narrow (against the measured gaps in McCleskey et al., J. Appl. Phys. 113, 013515, 2013).", "With spin–orbit coupling a gap in r²SCAN+U is usually too narrow, so it needn't be nearer the real one than the gap without.", "r²SCAN+U can choose the wrong magnetic order, or give one to a crystal that really has none."], "caution": "Some of these results are doubtful; see the notes after them.", "values": {"formation_energy_eV_per_atom": -1.588, "energy_above_hull_meV_per_atom": 30, "band_gap_eV": 1.99, "gap_is_direct": true, "least_direct_gap_eV": 1.99, "density_g_per_cm3": 5.5, "volume_Å3_per_atom": 29.37, "magnetic_order": "ferromagnetic", "kind_of_order_is_decided_in_this_method": false, "net_moment_μB_per_formula_unit": 5.0, "band_gap_with_spin_orbit_eV": 1.85, "dimensions_of_bonding": 3, "is_polar": false, "nearest_neighbours_Å": {"Ag–Cl": 2.71, "Pu–Cl": 2.72, "Tl–Cl": 3.2}, "neighbours": {"Tl": "8 Cl at 3.20 to 3.64 Å [1 more Cl at 4.19 Å]", "Ag": "6 Cl (2 at 2.71, 2 at 2.77 and 2 at 2.79 Å) [AgCl₆ octahedron]", "Pu": "6 Cl (4 at 2.72 and 2 at 2.74 Å) [PuCl₆ octahedron]", "Cl1": "1 Pu at 2.72 Å, 1 Ag at 2.79 Å and 3 Tl (1 at 3.21, 1 at 3.45 and 1 at 3.57 Å)", "Cl2": "1 Pu at 2.72 Å, 1 Ag at 2.77 Å and 3 Tl (1 at 3.25, 1 at 3.47 and 1 at 3.64 Å)", "Cl3": "1 Ag at 2.71 Å, 1 Pu at 2.74 Å and 2 Tl at 3.20 and 3.25 Å"}, "lowest_mixture_of_other_formulas": [{"formula": "Tl2PuCl5", "space_group": "Pnma", "share_of_atoms": 0.8, "formation_energy_eV_per_atom": -1.865, "structure_is_from": "Alexandria"}, {"formula": "AgCl", "space_group": "Fm-3m", "share_of_atoms": 0.2, "formation_energy_eV_per_atom": -0.63, "structure_is_from": "the Materials Project"}], "energy_above_that_mixture_meV_per_atom": 30}, "structure": {"cell": {"a": 7.239, "b": 7.711, "c": 12.667, "beta": 123.82}, "sites": [["Tl", "4e", 0.2231, 0.0745, 0.7486], ["Ag", "2a", 0, 0, 0], ["Pu", "2d", 0.5, 0, 0.5], ["Cl", "4e", 0.1467, 0.1921, 0.4539], ["Cl", "4e", 0.2663, 0.7014, 0.4547], ["Cl", "4e", 0.3423, 0.02, 0.247]], "relaxed_in": "r²SCAN+U (U = 1 eV on Pu)", "before_relaxation": {"source": "a calculated one from the Alexandria database", "space_group": "P2_1/c", "cell": {"a": 7.351, "b": 7.774, "c": 12.775, "beta": 124.34}, "sites": [["Tl", "4e", 0.2279, 0.0693, 0.7498], ["Ag", "2a", 0, 0, 0], ["Pu", "2d", 0.5, 0, 0.5], ["Cl", "4e", 0.1546, 0.1966, 0.4523], ["Cl", "4e", 0.2653, 0.706, 0.4563], ["Cl", "4e", 0.3438, 0.0256, 0.25]]}}, "notes_on_the_results": {"notes": ["Through its 8 Cl, Tl shares faces with 1 Ag and 1 Pu, edges with 4 Tl, 2 Ag and 2 Pu, and corners with 6 Tl, 1 Ag and 1 Pu. Through its 6 Cl, Ag shares faces with 2 Tl, edges with 4 Tl, and corners with 2 Tl and 6 Pu. Through its 6 Cl, Pu shares faces with 2 Tl, edges with 4 Tl, and corners with 2 Tl and 6 Ag.", "The magnetic order is undecided, since the lowest states are too close to rank with confidence. The spins lie 7.2 Å or more apart and hardly couple, so they would be paramagnetic at all but the lowest temperatures.", "Occupations of the f shells' natural orbitals, out of 1 for each spin, with U = 1 eV on Pu: Pu, majority 1.00, 0.99 × 4, 0.07 × 2 and minority 0.04 × 3, 0.02 × 2, 0.01, 0.00. These 5f orbitals are found without spin–orbit coupling, which would mix them, so the real states are combinations of them.", "The electrons with a U may settle in several states, and this is the lowest that a search found in this cell.", "The band gap is direct, at the zone-boundary point k = (0.5, 0, 0). Both edges of the gap belong to the majority spin. Here k is in the reciprocal axes of the conventional cell."]}, "run_times": {"relaxation_and_ground_state": ["The learned potential PET-OMat, first guess at the structure, which DFT may not use (20 atoms): 5 s on 4 vCPUs (AMD EPYC).", "r²SCAN+U single point, 4 runs (20 atoms, spin-polarised): from 69 s (12 k-points, light settings) to 5.6 min (18 k-points) on 4 vCPUs (Intel Xeon), summing to 11 min.", "r²SCAN+U single point, 9 runs (spin-polarised, light settings): from 15 s (20 atoms, 24 k-points) to 1.9 min (40 atoms, 12 k-points) on 16 vCPUs, summing to 9.2 min.", "r²SCAN+U search for the lowest filling of the orbitals, 2 runs (20 atoms, 4 k-points, spin-polarised, light settings): 89 s to 7.6 min each on 4 vCPUs (Intel Xeon).", "r²SCAN+U relaxation, 5 runs (spin-polarised): from 3.0 min (40 atoms, 40 k-points, 2 steps) to 6.4 min (20 atoms, 80 k-points, 2 steps) on 16 vCPUs, summing to 24 min.", "r²SCAN+U single point with band energies, 3 runs (20 atoms, spin-polarised): from 42 s (80 k-points, bands at 21 k-points) to 3.8 min (80 k-points, bands at 53 k-points) on 16 vCPUs, summing to 5.2 min.", "r²SCAN+U+SOC single point with band energies, 2 runs (20 atoms, 12 k-points): 4.5 min (bands at 17 k-points) and 16 min (with a search for the band edges over many further k-points) on 16 vCPUs.", "Together these used 17 vCPU-hours."]}}